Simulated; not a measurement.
{"step": "CpH* → (Cp)* + H*", "covered_by": "Si*, 18 in the cell, or 15.6 a nm²", "abbreviations": {"CpH": "cyclopentadiene, C5H6", "Cp": "cyclopentadienyl, C5H5"}, "face": "NiSi₂(111)", "about": "Part of a network of reactions for the thermal atomic layer deposition of NiSi2 on itself. The slab was cut from the crystal at rev-vdW-DF2's lattice (a = 5.437 Å), and is 10.9 Å thick, with its lowest 50% of atoms held and Si outermost. In rev-vdW-DF2 it had the lowest surface energy of 18 endings of 9 low-index faces that aren't polar, each in its smallest cell, at chemical potentials midway between those of the film's equilibria with its two neighbouring solids. In rev-vdW-DF2's tests of this slab with Cl, CO and an adatom, a finer k-mesh than the energies' moved an energy of adsorption by up to 0.02 eV (2.5%), a wider cell (where the site was the same) by 0.009 eV (1.1%), and more held layers by 0.01 eV (1.2%), where the percentages are of those energies' mean size.", "method": "Plane-wave PAW DFT in our DFT code. rev-vdW-DF2 made the structures and vibrations, from starts that learned potentials proposed, and r²SCAN+rVV10, optB88-vdW and RPBE are single points on those structures. optB88-vdW is close kin to rev-vdW-DF2, so their agreement shows little. RPBE has no dispersion, so it binds large fragments too weakly, to the slab and to each other. A star marks what is adsorbed. Energies are electronic, with no zero-point energy unless they say so. PET-MAD ran with D3 dispersion. The slab is Ni36Si72, with its lowest 54 atoms held, in a cell of 1.15 nm² by 30 Å, with a dipole correction. Its k-mesh is 2×2 shifted for structures and 3×3 shifted for energies, which are extrapolated from a Gaussian smearing of 0.2 eV. Each energy had a search for lower electronic states. rev-vdW-DF2's also tested for a magnet, and the other methods have spin only where it found one. In a bond or a structure the slab's atoms are marked (s) and the layer's (l), and z is from the slab's highest atom under the layer alone. Atoms count as bonded within 1.22 times the sum of their covalent radii plus 0.1 Å, and hollows of different stacking aren't told apart. Wavenumbers are with the slab held still, so by the reduced mass the stretch of a bond to one of its atoms is too low, by up to about half where that atom is much the lighter. The layer is held still too, so the stretch of a heavy atom's bond to one of its light atoms can be several times too low. The layer serves as the surface. Its atoms stay near their places in the lowest arrangement found in which all touch the slab, and none of the slab's moves by over about 1.8 Å. Each energy is taken against that layer alone. Whatever the equation names is added to the whole layer. Whether such a layer would form, or last at a process's temperature, isn't tested here. Each reactant and product is at its lowest found, in a cell of its own with the whole layer.", "the_layer_alone_in_rev-vdW-DF2": {"copies_by_their_bonds": {"Si to 1 Ni and 3 Si": 9, "Si to 1 Si": 9}, "contacts_of_bonding_length_between_copies": {"Si–Si": 27}}, "search": "The learned potential PET-MAD began 18 scans and 40 guesses with the bonds half made, and refined the lowest. DFT tried 3 of its lowest paths, and a lower one may exist. Moves between sites are taken to be faster than the step.", "known_errors": ["Against 15 barriers of small molecules on Ru, Rh, Ir and NiAl, derived from measurements (three are those of functionals that match molecular beams, one of them RPBE), the mean absolute error was 0.41 eV (46% of the mean size) in rev-vdW-DF2, 0.50 (55%) in r²SCAN+rVV10, 0.35 (39%) in optB88-vdW and 0.16 (18%) in RPBE. On average rev-vdW-DF2 put the 7 from the gas 0.56 eV (77%) too low, the 5 splittings on the surface 0.29 eV (31%) too low and the 3 recombinations 0.28 eV (22%) too high. In rev-vdW-DF2, 29 differences between them of over 0.2 eV (0.87 on average) were 58% off, and 86% had the right sign. So rev-vdW-DF2 missed our pass mark (0.2 eV and 25%, with differences under 50% off and 85% right in sign). RPBE met it. Trends between faces are barely tested. No measured case had a halogen, a precursor or a large ligand, or was on Mo or a silicide.", "That check is of clean faces. Among spectators only two values were checked, water's binding among O on Ru and CO's barrier to burning among O on Rh (with 0.44 of a layer, against the measured 0.5), and the mean absolute error was 0.18 eV (20% of the mean size) in rev-vdW-DF2, 0.33 (37%) in r²SCAN+rVV10, 0.18 (21%) in optB88-vdW and 0.27 (30%) in RPBE. These are too few for a pass.", "A lower arrangement may exist. A fragment that is no step's reactant has seldom had such a start.", "Of 161 random states and tops on covered faces, a search twice as long from another seed found one lower by over 0.1 eV for 29 (18%), by 1.12 eV at most, and only a higher one for 25. It found one for 1 of the 2 that had none.", "In 14 random cases with no spin in the narrower cells, VASP's r²SCAN+rVV10 gave the saddles' heights over their two ends within 0.008 eV of this program's on average (1.0% of their mean size), and 0.04 eV at worst."], "outcome": "The top is a saddle that was converged on DFT's forces, with a negative curvature along its mode. DFT relaxations from its two sides gave the structures before and after it. Those could stop at 0.05 eV/Å, so either may be a shelf and no true minimum.", "top_above_the_reactants_eV": {"covered": {"rev-vdW-DF2": 1.51, "r²SCAN+rVV10": 1.66, "optB88-vdW": 1.47, "RPBE": 1.4, "range": "0.26 eV, 17% of their mean size (0.19 eV without RPBE)"}, "clean": {"rev-vdW-DF2": 1.25, "r²SCAN+rVV10": 1.32, "optB88-vdW": 1.27, "RPBE": 1.17}}, "top_above_the_free_molecule_eV": {"covered": {"rev-vdW-DF2": -0.07, "r²SCAN+rVV10": -0.11, "optB88-vdW": -0.29, "RPBE": 0.78, "range": "1.07 eV, 342% of their mean size (0.22 eV without RPBE)", "signs": "differ, but only by RPBE's"}, "clean": {"rev-vdW-DF2": -0.21, "r²SCAN+rVV10": -0.33, "optB88-vdW": -0.22, "RPBE": 0.72}}, "top_above_the_products_eV": {"covered": {"rev-vdW-DF2": 1.21, "r²SCAN+rVV10": 1.33, "optB88-vdW": 1.27, "RPBE": 1.17, "range": "0.16 eV, 13% of their mean size (0.12 eV without RPBE)"}, "clean": {"rev-vdW-DF2": 0.89, "r²SCAN+rVV10": 0.99, "optB88-vdW": 0.96, "RPBE": 0.92}}, "reaction_energy_eV": {"covered": {"rev-vdW-DF2": 0.29, "r²SCAN+rVV10": 0.34, "optB88-vdW": 0.21, "RPBE": 0.23, "range": "0.13 eV, 49% of their mean size (0.13 eV without RPBE)", "signs": "agree"}, "clean": {"rev-vdW-DF2": 0.36, "r²SCAN+rVV10": 0.34, "optB88-vdW": 0.31, "RPBE": 0.25}}, "rise_of_the_top_from_the_clean_face_eV": {"rev-vdW-DF2": 0.14, "r²SCAN+rVV10": 0.22, "optB88-vdW": -0.08, "RPBE": 0.06, "range": "0.30 eV, 240% of their mean size (0.30 eV without RPBE)", "signs": "differ"}, "rates": {"about": "By transition-state theory, at kT/h over the highest in free energy of the top and the two sides, with no tunnelling, diffusion or count of equivalent paths. Where two fragments meet, a constant is per site, and is to be multiplied by both coverages. The adsorbate's atoms vibrate harmonically on a rigid slab, with imaginary modes and those under 50 cm⁻¹ raised to that, which understates the entropy of what is loosely bound. They leave out the layer's own vibrations and the entropy of its arrangements.", "°C": [200, 300, 400], "forward": {"rev-vdW-DF2_zero_point_change_to_the_top_eV": -0.21, "rev-vdW-DF2_prefactor_over_the_top_at_300_°C_per_s": "8.1e+13", "log10_rate_constant_per_s": {"rev-vdW-DF2": [0.0, 2.5, 4.3], "r²SCAN+rVV10": [-1.7, 1.2, 3.2], "optB88-vdW": [0.4, 2.8, 4.6], "RPBE": [1.1, 3.5, 5.1], "range": [2.8, 2.3, 1.9], "range_without_RPBE": [2.1, 1.6, 1.4]}}, "backward": {"rev-vdW-DF2_zero_point_change_to_the_top_eV": -0.08, "rev-vdW-DF2_prefactor_over_the_top_at_300_°C_per_s": "4.3e+12", "log10_rate_constant_per_s": {"rev-vdW-DF2": [0.5, 2.7, 4.2], "r²SCAN+rVV10": [-0.7, 1.6, 3.3], "optB88-vdW": [-0.1, 2.2, 3.8], "RPBE": [1.0, 3.0, 4.5], "range": [1.7, 1.4, 1.2], "range_without_RPBE": [1.2, 1.1, 0.9]}}, "from_the_gas": {"about": "Of an ideal gas that is trapped at every collision, and then either leaves or takes this step, on 15 sites a nm².", "collisions_per_site_and_s_at_10_Pa": [9900.0, 9000.0, 8300.0], "log10_chance_per_collision": {"rev-vdW-DF2": [-2.3, -2.5, -2.6], "r²SCAN+rVV10": [-1.9, -2.2, -2.3], "optB88-vdW": [-0.3, -0.7, -1.0], "RPBE": [-11.4, -10.0, -9.0], "range": [11.1, 9.3, 8.0], "range_without_RPBE": [2.0, 1.8, 1.6]}}}, "in_rev-vdW-DF2": {"apart": {"CpH*": "C to 1 Si (×2)", "(Cp)*": "C to 1 Si", "H*": "H to 1 Si"}, "along_the_path": {"before": {"eV_against_the_top_on_the_structures_mesh": -1.51, "parting_C7–H8_Å": 1.1, "bonded": "C to 1 Si (×2)"}, "top": {"eV_against_the_top_on_the_structures_mesh": 0.0, "parting_C7–H8_Å": 1.5, "bonded": "C to 1 Si; H to 1 Si"}, "after": {"eV_against_the_top_on_the_structures_mesh": -1.14, "parting_C7–H8_Å": 3.23, "bonded": "C to 1 Si; H to 1 Si"}}, "at_the_top": {"bonds_to_the_slab_Å": {"C5–Si(l)": [1.94], "H8–Si(l)": [1.81]}, "own_bonds_Å": {"C1–C3": 1.38, "C3–C5": 1.49, "C5–C7": 1.53, "C1–C10": 1.42, "C7–C10": 1.42}, "bader_charge_e": -0.65, "bader_charges_e": {"C1": -0.02, "C3": -0.07, "C5": -0.59, "C7": -0.07, "C10": -0.02}, "work_function_eV": {"the_layer_alone": 4.77, "with_it": 4.01}, "wavenumbers_cm-1": "1198i 42 63 125 158 217 307 521 605 706 728 776 799 835 893 918 928 955 977 1046 1060 1089 1163 1206 1256 1351 1395 1469 2937 3051 3100 3111 3127", "structure_Å": "C1 0.00 0.00 5.79; H2 1.05 -0.01 6.09; C3 -0.66 1.08 5.25; H4 -0.23 2.07 5.05; C5 -2.06 0.69 4.91; H6 -2.83 1.27 5.43; C7 -2.12 -0.79 5.28; H8 -2.16 -1.78 4.16; H9 -3.08 -1.19 5.63; C10 -0.89 -1.10 5.90; H11 -0.63 -2.07 6.31; Si(l) -2.25 1.08 3.02; Si(l) -2.24 -3.00 2.82"}}, "notes_on_the_results": {"doubts": ["CpH* moves an atom of the slab or the layer by 1.42 Å, so it doesn't simply lie on the face as that was cut.", "(Cp)* moves an atom of the slab or the layer by 1.37 Å, so it doesn't simply lie on the face as that was cut.", "The top moves an atom of the slab or the layer by 1.35 Å, so it doesn't simply lie on the face as that was cut."]}, "run_times": ["a search for a fragment's layers with the learned potential PET-MAD (129 atoms): 3,088 s on 16 vCPUs (AMD EPYC).", "anneals by molecular dynamics, and relaxations with a learned potential, and not DFT (126 atoms): 99 s on one shared H100.", "relaxations with a learned potential, and not DFT (126 atoms): 1 s on one shared H100.", "rev-vdW-DF2 relaxation of a slab in our DFT code, 2 runs (126 atoms): 70 to 89 s each on 16 vCPUs (AMD EPYC).", "rev-vdW-DF2 single point on a slab in our DFT code, with a search for lower electronic states, 4 runs (126 to 137 atoms): 62 to 839 s each on 16 vCPUs (AMD EPYC, Intel Xeon).", "a search for a fragment's poses with the learned potential PET-MAD (137 atoms): 1,489 s on 16 vCPUs (Intel Xeon).", "a search for a step's saddles with the learned potential PET-MAD (137 atoms): 2,412 s on 16 vCPUs (Intel Xeon).", "rev-vdW-DF2 search for a saddle and its ends in our DFT code, with the learned potential PET-MAD choosing the steps (137 atoms): 1,348 s on 16 vCPUs (AMD EPYC).", "r²SCAN+rVV10 single point on a slab in our DFT code, with a search for lower electronic states, 2 runs (126 to 137 atoms): 443 to 626 s each on 16 vCPUs (Intel Xeon).", "optB88-vdW single point on a slab in our DFT code, with a search for lower electronic states, 2 runs (126 to 137 atoms): 78 to 143 s each on 16 vCPUs (AMD EPYC, Intel Xeon).", "RPBE single point on a slab in our DFT code, with a search for lower electronic states, 2 runs (126 to 137 atoms): 53 to 60 s each on 16 vCPUs (AMD EPYC).", "rev-vdW-DF2 force constants of an adsorbate by finite differences in our DFT code, 2 runs (137 atoms): 491 to 813 s each on 16 vCPUs (AMD EPYC)."]}